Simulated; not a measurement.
{"formula": "Zn2InSb2", "space_group": "I4/mmm", "property": "orbital make-up of the electronic states", "method": {"name": "r²SCAN+rVV10, with Löwdin's projections of the states", "program": "our DFT code", "known_error": "In our tests on 61 crystals, our DFT code and VASP agreed within 0.05 eV on a centre and 1 point on a share nine times in ten, but another choice of orbitals often changes a share by 10 to 60% of itself, and typically moves a centre by 0.1 eV, or by 0.3 for an early metal's d and 0.7 for a metal's p."}, "notes": ["Our DFT code projects the states on free atoms' orbitals, made orthogonal by Löwdin's method, and our own script averages over energy, so counts and shares are approximate.", "A shell's centre is the mean energy of the middle 80% of its filled states, over all its element's atoms, and its marks are the means around their 10% and 90% points. Its count includes its share of the bonds, so a formally empty shell has one too.", "In our tests against measurement (in arXiv:1505.05245 and arXiv:2007.11150), r²SCAN put the d states of Zn and Cd 1.6 to 3.2 eV too high.", "Energies are from the Fermi level, and states are counted down to −17 eV. A shell may have gaps between its marks, so its centre is a mean and needn't be a level. Weight in a distant band can pull a mark far out, and the centre too.", "Densities of states are of both spins, and are converged to about 5%, except beside narrow peaks and in dips. Those at the Fermi level are averaged over about 0.1 eV, so beside a steep edge they take in its tail.", "The rest of the states lies in shells that aren't named, such as most elements' outer s, or in no orbital, as between the atoms. Most metals' empty p shells aren't projected on, so their neighbours' counts and shares take in part of that weight.", "These states are calculated without spin–orbit coupling, which would split In 5p and Sb 5p."], "values": {"filled_shells": {"Zn 3d": {"electrons_per_atom": 10.0, "centre_eV": -7.6, "lower_mark_eV": -7.9, "upper_mark_eV": -7.3}, "In 5s": {"electrons_per_atom": 1.7, "centre_eV": -4.05, "lower_mark_eV": -6.8, "upper_mark_eV": -1.0}, "In 5p": {"electrons_per_atom": 1.3, "centre_eV": null, "lower_mark_eV": null, "upper_mark_eV": -0.8}, "Sb 5s": {"electrons_per_atom": 1.8, "centre_eV": -9.16, "lower_mark_eV": -10.9, "upper_mark_eV": -3.9}, "Sb 5p": {"electrons_per_atom": 3.9, "centre_eV": -2.79, "lower_mark_eV": -6.3, "upper_mark_eV": -0.7}}, "states_at_the_fermi_level_per_eV_per_atom": 0.31, "mean_states_per_eV_per_atom_in_ranges_from_the_fermi_level": {"−1.5 to 0 eV": 0.43, "−0.3 to 0 eV": 0.32, "0 to 0.3 eV": 0.3, "0 to 1.5 eV": 0.3}, "shares_at_the_fermi_level_percent": {"Sb 5p": 61, "In 5p": 15, "In 5s": 7, "Sb 5s": 2, "Zn 3d": 2, "the rest": 14}, "states_at_the_fermi_level_per_eV_per_atom_of_its_element": {"Zn 3d": 0.013, "In 5s": 0.11, "In 5p": 0.23, "Sb 5s": 0.014, "Sb 5p": 0.48}}, "structure": {"cell": {"a": 4.001, "c": 15.316}, "sites": [["Zn", "4d", 0, 0.5, 0.25], ["In", "2a", 0, 0, 0], ["Sb", "4e", 0, 0, 0.3704]], "relaxed_in": "r²SCAN+rVV10", "starting_structure": "a calculated one from the Alexandria database"}, "ground_state": {"method": "r²SCAN+rVV10", "program": "our DFT code", "energy_above_hull_meV_per_atom": 139, "magnetic_order": "none"}, "notes_on_the_results": {"notes": ["Part of In 5p lies far down, among the s bands, which pull its lower mark down to −10.4 eV, and can pull its centre too, which comes out at −4.56 eV, so neither is given as a value.", "Within 1.5 eV of the Fermi level the density of states, per eV and atom and averaged over about 0.1 eV, is highest (0.55) at the lower end of that range. Within 1.5 eV of the Fermi level it is lowest (0.22) at +1.05 eV."]}, "run_times": {"this_property": ["Our DFT code, r²SCAN+rVV10 single point with density of states (5 atoms, 9×9×9 k-mesh, 17×17×17 k-mesh for the density of states): 16 s on 16 vCPUs (Intel Xeon)."]}}